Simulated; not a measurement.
{"formula": "Na2RuO3", "space_group": "C2/c", "property": "electronic permittivity and Born charges", "method": {"name": "HSE06 perturbation theory, with the ions held, on the structure from r²SCAN, in its magnetic order and averaged over that order's domains", "program": "dft", "known_error": "In our tests of HSE06 on 15 magnetic insulators, beside four in which it gave no value or didn't finish, the electronic permittivity was typically 6% from the measured one, and no crystal's mean error was much over 10%, except in two compounds of Eu, whose values were 20 and 51% too high, but no tested crystal had a moment on a 4d or 5d metal."}, "notes": ["The indices and the reflectance, at normal incidence, hold well below the gap and above the vibrations, and the polarisability is by Clausius and Mossotti's relation. A single permittivity is a mean over directions, and the single index and the reflectance follow from the mean electronic permittivity. The principal indices are listed lowest first, and the birefringence is their spread.", "Tensors have x along a and y in the plane of a and b, and a Born tensor is that of the atom at its site's listed position, with a row for each direction of the field. An element's sites are numbered in the structure's order.", "The structure's stability wasn't tested in HSE06.", "The remaining notes are on the crystal's structure and ground state.", "r²SCAN can choose the wrong magnetic order, or give one to a crystal that really has none."], "caution": "Some of these results are doubtful; see the notes after them.", "values": {"electronic_permittivity": 4.74, "refractive_index": 2.18, "principal_refractive_indices": [1.793, 2.32, 2.374], "birefringence": 0.581, "reflectance_below_the_gap": 0.137, "electronic_polarisability_Å3_per_formula_unit": 8.83, "electronic_permittivity_tensor": [[5.37, 0, -0.15], [0, 5.64, 0], [-0.15, 0, 3.23]], "born_charges_e": [{"site": "Na1", "mean": 1.16, "tensor": [[1.08, 0.16, -0.03], [0.22, 0.87, -0.02], [-0.01, 0.01, 1.53]]}, {"site": "Na2", "mean": 0.94, "tensor": [[1.14, 0, 0.08], [0, 1.2, 0], [0, 0, 0.48]]}, {"site": "Na3", "mean": 1.19, "tensor": [[0.96, 0.08, -0.06], [0.11, 1.07, -0.01], [0.01, 0.01, 1.54]]}, {"site": "Ru1", "mean": 4.02, "tensor": [[4.82, 0, -0.5], [0, 5.21, 0], [-0.25, 0, 2.04]]}, {"site": "Ru2", "mean": 4.02, "tensor": [[4.81, 0, -0.62], [0, 5.23, 0], [-0.24, 0, 2.04]]}, {"site": "O1", "mean": -2.08, "tensor": [[-1.32, 0.01, 0.6], [-0.02, -3.39, 0], [0.46, -0.01, -1.54]]}, {"site": "O2", "mean": -2.09, "tensor": [[-2.76, -0.92, -0.01], [-0.82, -1.98, 0.63], [-0.12, 0.41, -1.53]]}, {"site": "O3", "mean": -2.09, "tensor": [[-2.8, -0.94, 0.01], [-0.86, -1.96, 0.62], [-0.11, 0.41, -1.51]]}]}, "structure": {"cell": {"a": 5.424, "b": 9.311, "c": 10.711, "beta": 99.79}, "sites": [["Na", "4c", 0.25, 0.25, 0], ["Na", "4e", 0, 0.5854, 0.25], ["Na", "8f", 0.2386, 0.4201, 0.5012], ["Ru", "4e", 0, 0.2525, 0.25], ["Ru", "4e", 0, 0.9173, 0.25], ["O", "8f", 0.0979, 0.0852, 0.1473], ["O", "8f", 0.1438, 0.4004, 0.146], ["O", "8f", 0.1446, 0.2295, 0.6466]], "relaxed_in": "r²SCAN", "starting_structure": "a measured one from the Crystallography Open Database"}, "ground_state": {"method": "r²SCAN", "program": "dft", "energy_above_hull_meV_per_atom": 0, "magnetic_order": "antiferromagnetic"}, "notes_on_the_results": {"notes": ["Where the gap without exact exchange is narrow or closed, as it is here, HSE06's electronic permittivity can be far off.", "The remaining notes are on the crystal's structure and ground state.", "In its magnetic order, a distortion strains the crystal by up to 0.8% and shifts atoms by up to 0.05 Å, which is averaged out in the structure that is given.", "Without a U, the gap in r²SCAN of a compound with moments on an open d shell can be several times too narrow.", "The ground state leaves out spin–orbit coupling, which is strong on Ru, and can change or remove the moments, and with them the order and any gap."]}, "run_times": {"this_property": ["HSE06 single point (48 atoms, 16 k-points, spin-polarised): 81 s on 16 vCPUs (AMD EPYC).", "HSE06 DFPT permittivity and Born charges with their ground state (48 atoms, 16 k-points, further k-points of its own for the field's response, spin-polarised): 40 min on 32 vCPUs (Intel Xeon).", "Together these used 22 vCPU-hours."]}}